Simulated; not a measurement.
{"formula": "KSrFeAmO6", "space_group": "F-43m", "property": "effective masses", "method": {"name": "r²SCAN+U without spin–orbit coupling or phonons, as the bare bands' conductivity masses, averaged over each edge's carriers at 300 K", "program": "The DFT code and BoltzTraP2 26.3.1"}, "notes": ["The distance to the next band is the least at one k-point, among the states within 0.1 eV of the edge.", "The masses are averaged over magnetic domains.", "A density-of-states mass is that of one band with both spins which would hold as many carriers.", "The moments are held in their order, which a real crystal may have lost at 300 K. Another order, even of nearly the same energy, can halve or double a heavy mass.", "These masses can depend strongly on the U, and with the same U two codes differed by a quarter in one of our tests. Real carriers in such a crystal may hop as small polarons, which are left out.", "In reality an actinide's 5f bands are much changed by spin–orbit coupling and by correlation, which are left out, so the figures for any edge that is made of them are only a rough guide.", "Coordinates of k are in the reciprocal axes of the conventional cell.", "The remaining notes are on the crystal's structure and ground state.", "Nearly all the compounds of Am from which the hull is built are copies of like elements' compounds, so a missing competing phase is likelier than usual.", "A partly filled 5f shell has several states in r²SCAN, and a calculation can end in one that is up to 0.1 eV per atom above the lowest, with another gap and another ranking of the magnetic orders. In our tests against measurement, r²SCAN bound trivalent americium too weakly, by about 0.8 eV for each Am atom, and tetravalent by 0.4. So it can make americium divalent where it really isn't.", "The ground state's moments on americium are the spins alone, without the orbital moments that spin–orbit coupling brings. In trivalent americium, the usual kind, the orbital moment cancels the spin, so americium may really have no moment.", "r²SCAN puts the filled 5f levels of americium too high and the empty ones too low, so the real gap may be much wider than r²SCAN's, as it was by 1.5 to 2 eV in our tests of three dioxides.", "r²SCAN+U can choose the wrong magnetic order, or give one to a crystal that really has none."], "caution": "Some of these results are doubtful; see the notes after them.", "structure": {"cell": {"a": 8.112}, "sites": [["K", "4a", 0, 0, 0], ["Sr", "4b", 0.5, 0.5, 0.5], ["Fe", "4c", 0.25, 0.25, 0.25], ["Am", "4d", 0.75, 0.75, 0.75], ["O", "24g", 0.0051, 0.25, 0.25]], "relaxed_in": "r²SCAN+U (U = 2.5 eV on Fe)", "starting_structure": "a guess, made by putting other elements into another crystal's structure, with its cell estimated from like compounds, by learned potentials and a fit to DFT's volumes"}, "values": {"electron_mass_mₑ": 6.2, "electron_density_of_states_mass_mₑ": 5.7, "effective_density_of_conduction_states_at_300_K_per_cm3": 3.4e+20, "conduction_bottom_at": "X", "distance_to_the_next_conduction_band_of_its_spin_eV": 0.6, "distance_to_the_conduction_bottom_of_the_other_spin_eV": 1.56, "hole_mass_mₑ": 5.1, "hole_density_of_states_mass_mₑ": 9.3, "effective_density_of_valence_states_at_300_K_per_cm3": 7.2e+20, "valence_top_at": "near k = (0.4, 0.4, 0)", "distance_to_the_next_valence_band_of_its_spin_eV": 0.0, "distance_to_the_valence_top_of_the_other_spin_eV": 0.49}, "ground_state": {"method": "r²SCAN+U", "program": "dft", "energy_above_hull_meV_per_atom": 45, "magnetic_order": "ferromagnetic"}, "notes_on_the_results": {"notes": ["HSE06 puts the conduction bottom at L, so the electrons' masses may differ from these.", "HSE06 puts the valence top at X, so the holes' masses may differ from these.", "The gap of these bands, 0.41 eV, is well under HSE06's, 1.62, so their edges may be other states than the real ones, or have other shapes.", "The real crystal may be a metal, without these band edges.", "The remaining notes are on the crystal's structure and ground state.", "A distortion to a lower symmetry strains the crystal by up to 0.4% and shifts atoms by up to 0.06 Å, which is averaged out in the structure that is given."], "on_the_method": {"known_error": "We have no test on magnets or on bands as narrow as its electrons' and holes', whose masses depend strongly on the functional and the U, and whose real carriers often hop as small polarons."}}, "run_times": {"this_property": ["r²SCAN+U single point with band energies, 3 runs (10 atoms, 7×7×7 k-mesh, spin-polarised): from 98 s (bands at 1 k-point) to 1.8 min (bands at 40 k-points) on 4 vCPUs (Intel Xeon), summing to 5.1 min.", "r²SCAN+U single point with band energies, 3 runs (10 atoms, 7×7×7 k-mesh, spin-polarised): from 46 s to 75 s (both of those: bands at 320 k-points) on 16 vCPUs (Intel Xeon), summing to 3.1 min.", "BoltzTraP2, band interpolation and Boltzmann transport (10 atoms, 7 bands, 252 irreducible k-points): 8 s on 4 vCPUs (AMD EPYC).", "Together these used 71 vCPU-minutes."]}}